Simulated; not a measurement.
{"formula": "Ta4Nb3Au", "space_group": "Pmmm", "property": "Mössbauer parameters", "of": {"nucleus": "197Au"}, "method": {"name": "r²SCAN", "program": "dft", "known_error": "Those of linear gold(I) were 11 to 38% too small, and those of square-planar gold(III) up to 1.9 mm/s off, most of all where the measured one is near zero."}, "notes": ["Spin–orbit coupling is left out, which can move the gradients at and beside Ta and Au. In our tests it moved some heavy elements' by next to nothing, and Bi's in Bi₂Se₃ by over half.", "The line was fitted to shifts from −1.47 to +2.45 mm/s, so one outside that range may be further off."], "structure": {"cell": {"a": 3.367, "b": 4.685, "c": 9.037}, "sites": [["Ta", "1a", 0, 0, 0], ["Ta", "1c", 0, 0, 0.5], ["Ta", "2r", 0, 0.5, 0.2457], ["Nb", "1f", 0.5, 0.5, 0], ["Nb", "2s", 0.5, 0, 0.2551], ["Au", "1h", 0.5, 0.5, 0.5]], "relaxed_in": "r²SCAN", "starting_structure": "a calculated one from the Alexandria database"}, "values": {"sites": {"Au": {"isomer_shift_mm_per_s": null, "quadrupole_splitting_mm_per_s": 1.73, "Vzz_1e21_V_per_m2": 15.9, "asymmetry": 0.39, "Vzz_axis": "along a"}}}, "ground_state": {"method": "r²SCAN", "program": "dft", "energy_above_hull_meV_per_atom": 42, "magnetic_order": "none"}, "notes_on_the_results": {"notes": ["The parameters are for atoms at rest. Velocities are for the γ ray of 77.3 keV. The splitting has the sign of eQVzz, for the ground level's tabulated quadrupole moment Q of +547 mb (Stone, IAEA, INDC(NDS)-0833, 2021).", "At Au the isomer shift comes out as +4.86 mm/s.", "By Löwdin's projections in the DFT code, Au's d orbitals hold 9.41 electrons, and dxy + dx²−y² − (dxz + dyz)/2 − dz² is −0.05, with z along the axis of Vzz. These counts move charge from anions to cations, so they compare only between sites with like neighbours, and to about 0.03 electron. A positive imbalance makes Vzz more positive, but uneven p orbitals, which aren't counted, often outweigh it.", "The isomer shift is against a source in Pt, from the density at the nucleus by a straight line that is fitted to the measured shifts of 12 sites. It misses those by nearly a fifth of their range, so the shift isn't given as a value."]}, "run_times": {"this_property": ["r²SCAN single point with electric field gradients (8 atoms, 2,856 k-points): 4.4 min on 4 vCPUs (Intel Xeon).", "r²SCAN single point with electric field gradients on a coarser k-mesh as a check (8 atoms, 1,300 k-points): 59 s on 4 vCPUs (Intel Xeon).", "r²SCAN single point (8 atoms, 616 k-points): 27 s on 4 vCPUs (AMD EPYC).", "Together these used 23 vCPU-minutes."]}}